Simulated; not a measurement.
{"formula": "Cd2Re2O7", "space_group": "Fd-3m", "property": "plasma frequency and Fermi velocity", "method": {"name": "r²SCAN", "program": "The DFT code and BoltzTraP2 26.3.1", "known_error": "In our tests on 28 metals, its plasma frequencies missed the measured ones by 13% in the median and were mostly too high, most of all in the magnets Fe and FeSn, at 1.7 and 2.6 times the measured."}, "notes": ["BoltzTraP2 interpolated the bands from 132 irreducible k-points. The sums over the Fermi surface are at 300 K, without spin–orbit coupling, averaged over magnetic domains. The plasma frequency is Drude's, unscreened. All electrons are taken to have one mean free path λ, which isn't calculated. Correlations that make electrons heavier are left out.", "These are the figures of the magnetic order that is given, and can change much with that order.", "The remaining notes are on the crystal's structure and ground state.", "Without a U, r²SCAN can turn an insulating oxide or halide with moments into a metal.", "The magnetic orders were compared without spin–orbit coupling, which is strong on Re, and can change which is lowest.", "r²SCAN can give a metal moments that are too large, or that the real one lacks, and can choose the wrong order."], "caution": "The crystal's structure or ground state is in some doubt; see the notes after the results.", "values": {"plasma_frequency_eV": 0.9, "rms_fermi_velocity_1e5_m_per_s": 1.32, "resistivity_times_mean_free_path_1e-16_ohm_m2": 84.8}, "structure": {"origin_choice": 2, "cell": {"a": 10.232}, "sites": [["Cd", "16c", 0, 0, 0], ["Re", "16d", 0.5, 0.5, 0.5], ["O", "8a", 0.125, 0.125, 0.125], ["O", "48f", 0.4319, 0.125, 0.125]], "relaxed_in": "r²SCAN", "starting_structure": "a measured one from the Crystallography Open Database"}, "ground_state": {"method": "r²SCAN", "program": "dft", "energy_above_hull_meV_per_atom": 0, "magnetic_order": "antiferromagnetic"}, "notes_on_the_results": {"notes": ["On their own k-mesh, these sums have 0.22 states per eV and atom at the Fermi level.", "The remaining notes are on the crystal's structure and ground state.", "The Re ions lie on a symmetry axis and, by a rough count from the net moment, may have their d level partly filled, and no run started from a Jahn–Teller distortion that alternates from ion to ion. So r²SCAN could have missed a gap that needs such a distortion, or an order of the orbitals or charges.", "In its magnetic order, a distortion shifts atoms by up to 0.05 Å, which is averaged out in the structure that is given."]}, "run_times": {"this_property": ["r²SCAN single point with band energies, 5 runs (44 atoms, 256 k-points, spin-polarised): from 1.9 min (bands at 28 k-points) to 10 min (bands at 320 k-points) on 16 vCPUs (AMD EPYC), summing to 28 min.", "BoltzTraP2, band interpolation and Boltzmann transport, 3 runs (44 atoms, 16 bands): from 3 s (28 irreducible k-points) to 4 s (132 irreducible k-points) on 4 vCPUs (AMD EPYC), summing to 11 s.", "Together these used 7.5 vCPU-hours."]}}